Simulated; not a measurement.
{"formula": "Zn4Se3S", "space_group": "R3m", "property": "infrared spectrum", "method": {"name": "r²SCAN, from the harmonic vibrations at Γ and the Born charges", "program": "dft", "known_error": "In our tests of r²SCAN on 200 measured infrared and Raman lines of 41 crystals, half of the frequencies were within 1.6% and nine in ten within 7%, soft ones worst, but no intensity was compared with a measurement."}, "notes": ["By symmetry, the optical modes are 7A1 + 7E, seen in both Raman and infrared spectra.", "Only a few kinds of bond are examined in naming a mode's motion, so it may also stretch others.", "The lines are at their harmonic, transverse frequencies. Stability away from Γ wasn't calculated. Intensities are areas, averaged over directions and for a mole of the formula as it's written. A relative one has the largest as 100. Brackets give the direction of the field that is absorbed. Only the main shares of the kinetic energy are given.", "The remaining notes are on the crystal's structure and ground state.", "The gap in r²SCAN is typically 20 to 30% too narrow, by our tests."], "caution": "Some of these results are doubtful; see the notes after them.", "structure": {"cell": {"a": 3.957, "c": 38.791}, "sites": [["Zn", "3a", 0, 0, 0], ["Zn", "3a", 0, 0, 0.2482], ["Zn", "3a", 0, 0, 0.4966], ["Zn", "3a", 0, 0, 0.7448], ["Se", "3a", 0, 0, 0.3114], ["Se", "3a", 0, 0, 0.5598], ["Se", "3a", 0, 0, 0.8081], ["S", "3a", 0, 0, 0.0602]], "relaxed_in": "r²SCAN", "starting_structure": "a calculated one from the Alexandria database"}, "values": {"infrared_active_lines": 14, "strongest_line_cm-1": 212, "its_intensity_km_per_mol": 407, "total_intensity_km_per_mol": 1623, "highest_polar_longitudinal_frequency_cm-1": 329, "lines": [{"frequency_cm-1": 45, "symmetry": "E (⊥ c)", "relative_intensity": 0, "raman_active": true, "kinetic_energy": "Se 50%, Zn 50%"}, {"frequency_cm-1": 48, "symmetry": "E (⊥ c)", "relative_intensity": 0, "raman_active": true, "kinetic_energy": "Zn 54%, Se 40%"}, {"frequency_cm-1": 61, "symmetry": "E (⊥ c)", "relative_intensity": 0, "raman_active": true, "kinetic_energy": "Zn 66%, Se 19%"}, {"frequency_cm-1": 116, "symmetry": "A1 (∥ c)", "relative_intensity": 0, "raman_active": true, "kinetic_energy": "Se 51%, Zn 49%"}, {"frequency_cm-1": 124, "symmetry": "A1 (∥ c)", "relative_intensity": 0, "raman_active": true, "kinetic_energy": "Zn 61%, Se 29%"}, {"frequency_cm-1": 182, "symmetry": "A1 (∥ c)", "relative_intensity": 0, "raman_active": true, "kinetic_energy": "Zn 81%, Se 16%"}, {"frequency_cm-1": 209, "symmetry": "A1 (∥ c)", "relative_intensity": 84, "raman_active": true, "kinetic_energy": "Se 52%, Zn 47%", "motion": "stretches Zn–Se"}, {"frequency_cm-1": 210, "symmetry": "E (⊥ c)", "relative_intensity": 70, "raman_active": true, "kinetic_energy": "Zn 52%, Se 48%", "motion": "stretches Zn–Se"}, {"frequency_cm-1": 212, "symmetry": "E (⊥ c)", "relative_intensity": 100, "raman_active": true, "kinetic_energy": "Zn 53%, Se 47%", "motion": "stretches Zn–Se"}, {"frequency_cm-1": 212, "symmetry": "E (⊥ c)", "relative_intensity": 7, "raman_active": true, "kinetic_energy": "Se 50%, Zn 49%", "motion": "stretches Zn–Se"}, {"frequency_cm-1": 225, "symmetry": "A1 (∥ c)", "relative_intensity": 17, "raman_active": true, "kinetic_energy": "Se 56%, Zn 42%", "motion": "stretches Zn–Se"}, {"frequency_cm-1": 240, "symmetry": "A1 (∥ c)", "relative_intensity": 0, "raman_active": true, "kinetic_energy": "Zn 51%, Se 49%", "motion": "stretches Zn–Se"}, {"frequency_cm-1": 249, "symmetry": "E (⊥ c)", "relative_intensity": 88, "raman_active": true, "kinetic_energy": "S 73%, Zn 26%", "motion": "stretches Zn–S"}, {"frequency_cm-1": 315, "symmetry": "A1 (∥ c)", "relative_intensity": 33, "raman_active": true, "kinetic_energy": "S 78%, Zn 20%", "motion": "stretches Zn–S"}]}, "ground_state": {"method": "r²SCAN", "program": "dft", "energy_above_hull_meV_per_atom": 9, "magnetic_order": "none"}, "notes_on_the_results": {"notes": ["The second strongest line, at 249 cm⁻¹, is 88% as strong as the strongest, so a small error could make them change places.", "The Born charges, as means over directions and each element's atoms, are 2.04 for Zn, −1.99 for Se and −2.19 for S."]}, "run_times": {"this_property": ["r²SCAN DFPT Γ-point phonons, permittivity and Born charges with their ground state (8 atoms, 100 k-points, further k-points of its own for the field's response): 3.2 min on 4 vCPUs (AMD EPYC 7R32)."]}}